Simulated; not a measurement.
{"material": "amorphous SiO₂/largely crystalline HfO₂ with an oxide layer of 75% Ba and 25% Ta", "family": "dipole layers between amorphous silica and largely crystalline hafnia", "design": {"dopant": "Ta", "codopant": "Ba", "share": 75}, "added_cations_1e14_per_cm2": {"Ba": 5.44, "Ta": 1.81}, "method": "Learned potentials made this structure. NEP89 quenched the two films, and PET-MAD relaxed them, and then, with every mass set to 25 u, melted the middle of the stack at 5000 K, held it at 3200 K for 4.5 ps, cooled it to 1400 K in 9 ps and then to 100 K, and relaxed it. r²SCAN at 500 eV (PAW, Γ point, dipole correction) then relaxed it for up to 12 steps, towards 0.12 eV/Å. Atoms tagged 0 stayed where the potentials put them, and those tagged 2 moved as one body. The undoped stacks' and crystalline oxides' values were calculated beforehand in the DFT code, with the same PAW files. A threshold shift is the vacuum step of a blank, which is the same stack with a layer of HfO₂, less this stack's.", "check_against_measurements": "This method missed its check: for six elements, differences between mean shifts were 0.32 V off, where 0.25 was allowed and predicting no change gives 0.44. That supports a large change's direction, and not its size. The other quantities are unchecked. No measured shift was compared for Ba.", "limits": "There is no silicon channel, gate metal or fixed charge, and the layer was put at the interface by hand. The potentials have no explicit long-range electrostatics. PET-MAD's energies favour large dipoles more than r²SCAN's do, so it probably exaggerates differences between layers. The slab's free faces can set its gap. The melt's height is fixed by an assumed volume for each oxide, which the added thickness mostly repeats.", "note": "This is one small glass. Its step scatters from glass to glass by 0.6 to 1.2 V, depending on the layer, so only the mean of many is a prediction. A state's shares are as the DFT code divides it among the atoms, and another division would give other shares.", "zero_of_the_shifts": "The blank only adds HfO₂ to HfO₂, which should shift nothing, yet its vacuum step lies 0.26 ± 0.05 V from that of the stack with no layer, for an unknown cause. So the zero of these shifts is unsure by about that much, and those from the blank were mostly more negative than the measured ones.", "threshold_shift_of_all_cells_V": {"mean": -1.09, "standard_error": 0.079, "cells": 127, "mean_from_the_stack_with_no_layer": -0.825}, "r2SCAN": {"vacuum_step_hafnia_less_silica_eV": -1.443, "slab_gap_eV": 4.066, "highest_filled_state_shares": {"Si": 0.03, "O": 0.94, "Hf": 0.0, "Ba": 0.02, "Ta": 0.0}, "lowest_empty_state_shares": {"Si": 0.0, "O": 0.42, "Hf": 0.56, "Ba": 0.02, "Ta": 0.01}, "threshold_shift_V": -0.1, "largest_force_left_eV_per_angstrom": 0.111, "dopants": {"Ba": {"effective_coordination_number": 4.95, "oxygen_bond_angstrom": 2.681, "share_of_its_oxygens_on_Si": 0.67, "share_of_its_oxygens_on_Hf": 0.38}, "Ta": {"effective_coordination_number": 4.77, "oxygen_bond_angstrom": 1.92, "share_of_its_oxygens_on_Si": 0.44, "share_of_its_oxygens_on_Hf": 0.33}}, "Si_O_Si_bridges": 41, "oxygens_on_one_Si": 14, "O_O_bonds": 0}, "structure_from_the_learned_potentials": {"cell_angstrom": [10.5, 10.5, 30.0], "elements": "Si O Si Si Si O O O O Si O O Si O O O O O Si O O Si O O Si Si O Si O Si O O O O Si O O Si O Si O O O Si Si O Si Si Si O Si O O O Si O O O O O O O O Si O O O O O Si O O Hf O Hf O O O O O O Hf O O O Hf Hf O Hf O O Hf Hf Hf O O Hf O Hf O O Hf Hf Hf O Hf O O O Hf O O Hf Hf Hf O O O O O O Hf O O Hf O O O O O O O O O O Hf O O Hf Hf O O O O O O O O O Ba Ta O Ba Ta O O Ba Ba Ba O O Ba O", "tags": "0000100111000100000111001101100111011011100001101100001110011011110010002212121222122121222221112111211221222211221221211221112222211111121111111111111111111111111", "positions_angstrom": [[8.664, 9.329, 6.38], [10.185, 8.838, 6.32], [7.684, 6.596, 6.234], [7.259, 2.282, 8.659], [3.02, 0.357, 14.118], [2.057, 10.131, 6.302], [5.978, 1.662, 7.866], [2.375, 5.873, 11.359], [4.396, 7.4, 12.158], [2.807, 2.339, 9.255], [9.453, 3.037, 5.387], [3.985, 9.291, 7.777], [4.941, 5.082, 6.407], [1.875, 9.576, 10.897], [10.035, 4.465, 7.636], [1.264, 8.725, 8.365], [8.048, 9.364, 7.901], [1.68, 3.224, 8.433], [7.469, 8.053, 8.7], [7.642, 8.662, 17.064], [3.58, 7.337, 9.611], [1.095, 5.711, 15.91], [6.226, 5.941, 5.89], [8.746, 0.332, 5.77], [5.22, 4.383, 9.36], [3.842, 6.508, 11.008], [8.416, 2.32, 7.544], [8.469, 10.21, 10.414], [4.127, 3.216, 9.438], [5.539, 1.998, 6.32], [4.389, 0.881, 6.05], [8.763, 7.994, 15.059], [10.012, 10.007, 9.861], [7.747, 1.103, 9.772], [3.386, 0.126, 7.091], [2.658, 1.541, 10.676], [0.369, 4.978, 10.022], [2.026, 5.938, 6.254], [3.954, 1.36, 14.971], [3.034, 7.909, 15.674], [6.72, 3.665, 9.337], [6.88, 1.986, 5.397], [7.811, 8.13, 5.632], [4.512, 8.522, 9.078], [0.859, 4.606, 8.55], [8.499, 10.359, 12.004], [3.212, 0.017, 11.052], [1.22, 8.806, 6.744], [0.788, 6.068, 11.145], [4.958, 5.338, 10.626], [9.922, 4.499, 6.007], [8.8, 5.603, 5.611], [1.813, 5.718, 7.855], [5.887, 7.891, 8.559], [8.045, 9.402, 15.579], [7.678, 5.006, 12.639], [3.068, 9.301, 14.769], [4.932, 5.23, 8.01], [3.539, 5.602, 5.788], [0.367, 7.576, 10.628], [2.695, 8.462, 17.211], [0.9, 5.006, 5.491], [4.418, 9.776, 10.21], [0.76, 8.97, 9.871], [7.794, 8.659, 10.182], [9.08, 0.091, 15.389], [4.967, 3.49, 6.096], [1.839, 7.519, 6.001], [6.687, 9.664, 14.765], [8.409, 1.913, 5.973], [7.998, 6.759, 7.848], [3.024, 1.074, 8.334], [6.302, 5.275, 23.087], [7.414, 3.525, 22.797], [4.658, 0.029, 20.483], [10.135, 0.022, 22.599], [1.456, 0.709, 14.073], [7.744, 1.776, 24.611], [6.502, 1.835, 17.16], [4.935, 1.772, 24.563], [10.134, 3.518, 22.595], [3.638, 0.022, 24.186], [1.132, 7.013, 19.075], [2.166, 0.021, 22.794], [7.415, 0.027, 22.798], [1.992, 8.934, 19.03], [1.05, 1.772, 23.076], [6.001, 5.262, 20.984], [1.052, 8.772, 23.079], [2.494, 8.773, 24.609], [2.493, 1.775, 24.602], [8.89, 3.522, 24.184], [1.052, 5.271, 23.077], [9.786, 3.491, 20.466], [8.754, 1.775, 20.722], [0.693, 3.356, 18.93], [6.303, 8.776, 23.086], [8.8, 8.72, 20.652], [10.056, 7.014, 20.441], [8.786, 5.331, 20.671], [4.886, 0.025, 22.603], [4.803, 7.048, 20.554], [1.902, 5.052, 19.025], [8.889, 0.024, 24.186], [7.746, 5.273, 24.613], [2.053, 1.748, 19.452], [10.188, 1.773, 24.556], [4.936, 5.274, 24.562], [2.164, 7.022, 22.795], [6.3, 1.775, 23.086], [5.982, 10.348, 19.012], [5.886, 3.738, 18.962], [3.638, 7.021, 24.187], [3.636, 3.522, 24.186], [9.834, 0.059, 20.458], [10.133, 7.021, 22.595], [4.936, 8.772, 24.559], [6.04, 8.812, 20.997], [2.493, 5.272, 24.608], [0.751, 0.111, 18.912], [3.28, 0.196, 18.894], [8.892, 7.022, 24.187], [7.746, 8.778, 24.613], [0.76, 1.746, 20.983], [4.618, 3.536, 20.465], [3.55, 5.473, 20.146], [4.885, 7.023, 22.602], [10.188, 5.27, 24.552], [4.885, 3.522, 22.604], [2.165, 3.524, 22.791], [10.188, 8.768, 24.555], [6.096, 7.102, 19.079], [0.802, 8.823, 20.881], [2.173, 5.128, 17.0], [3.473, 1.783, 20.877], [7.384, 8.808, 19.225], [0.799, 5.19, 20.866], [7.414, 7.026, 22.803], [7.215, 1.783, 18.967], [7.296, 5.262, 19.248], [3.546, 8.62, 20.292], [8.471, 0.079, 18.896], [5.969, 1.8, 20.764], [8.708, 7.007, 18.741], [10.331, 6.237, 16.841], [0.522, 4.608, 14.914], [8.42, 3.521, 18.892], [10.438, 5.807, 12.474], [9.13, 2.899, 13.783], [0.076, 9.197, 13.356], [8.532, 6.732, 16.633], [3.67, 0.153, 12.599], [4.974, 10.195, 16.658], [9.19, 4.736, 13.57], [3.236, 3.331, 18.853], [1.712, 7.046, 15.174], [7.09, 1.364, 13.375], [0.097, 2.111, 15.731], [6.232, 7.141, 13.63], [8.432, 5.524, 15.124], [4.416, 7.14, 15.594], [4.868, 3.819, 16.585], [7.149, 5.591, 17.211]]}, "structure_after_r2SCAN": {"cell_angstrom": [10.5, 10.5, 30.0], "elements": "Si O Si Si Si O O O O Si O O Si O O O O O Si O O Si O O Si Si O Si O Si O O O O Si O O Si O Si O O O Si Si O Si Si Si O Si O O O Si O O O O O O O O Si O O O O O Si O O Hf O Hf O O O O O O Hf O O O Hf Hf O Hf O O Hf Hf Hf O O Hf O Hf O O Hf Hf Hf O Hf O O O Hf O O Hf Hf Hf O O O O O O Hf O O Hf O O O O O O O O O O Hf O O Hf Hf O O O O O O O O O Ba Ta O Ba Ta O O Ba Ba Ba O O Ba O", "tags": "0000100111000100000111001101100111011011100001101100001110011011110010002212121222122121222221112111211221222211221221211221112222211111121111111111111111111111111", "positions_angstrom": [[8.664, 9.329, 6.38], [10.185, 8.838, 6.32], [7.684, 6.596, 6.234], [7.259, 2.282, 8.659], [3.204, 0.455, 14.092], [2.057, 10.131, 6.302], [5.978, 1.662, 7.866], [2.397, 5.843, 11.335], [4.383, 7.412, 12.166], [2.814, 2.348, 9.247], [9.453, 3.037, 5.387], [3.985, 9.291, 7.777], [4.941, 5.082, 6.407], [1.894, 9.614, 10.881], [10.035, 4.465, 7.636], [1.264, 8.725, 8.365], [8.048, 9.364, 7.901], [1.68, 3.224, 8.433], [7.469, 8.053, 8.7], [7.851, 8.791, 17.006], [3.586, 7.338, 9.617], [1.267, 5.854, 15.849], [6.226, 5.941, 5.89], [8.746, 0.332, 5.77], [5.227, 4.39, 9.358], [3.856, 6.506, 11.013], [8.416, 2.32, 7.544], [8.486, 10.216, 10.421], [4.134, 3.223, 9.426], [5.539, 1.998, 6.32], [4.389, 0.881, 6.05], [8.876, 8.054, 14.956], [10.02, 10.009, 9.846], [7.752, 1.105, 9.773], [3.386, 0.126, 7.091], [2.674, 1.563, 10.668], [0.365, 4.991, 10.017], [2.026, 5.938, 6.254], [4.214, 1.442, 14.868], [3.246, 8.009, 15.625], [6.723, 3.668, 9.332], [6.88, 1.986, 5.397], [7.811, 8.13, 5.632], [4.512, 8.522, 9.078], [0.859, 4.606, 8.55], [8.552, 10.372, 12.005], [3.242, 0.042, 11.028], [1.22, 8.806, 6.744], [0.817, 6.082, 11.128], [4.984, 5.345, 10.631], [9.922, 4.499, 6.007], [8.8, 5.603, 5.611], [1.813, 5.718, 7.855], [5.887, 7.891, 8.559], [8.219, 9.479, 15.499], [7.725, 4.995, 12.735], [3.278, 9.409, 14.744], [4.932, 5.23, 8.01], [3.539, 5.602, 5.788], [0.413, 7.591, 10.624], [2.926, 8.572, 17.16], [0.9, 5.006, 5.491], [4.437, 9.782, 10.192], [0.776, 8.987, 9.868], [7.8, 8.662, 10.183], [9.298, 0.128, 15.311], [4.967, 3.49, 6.096], [1.839, 7.519, 6.001], [6.85, 9.774, 14.721], [8.409, 1.913, 5.973], [7.998, 6.759, 7.848], [3.024, 1.074, 8.334], [6.534, 5.442, 23.029], [7.646, 3.692, 22.738], [4.896, 0.195, 20.422], [10.368, 0.189, 22.541], [1.644, 0.828, 14.129], [7.977, 1.943, 24.552], [6.792, 2.005, 17.089], [5.168, 1.939, 24.504], [10.366, 3.685, 22.536], [3.87, 0.189, 24.127], [1.355, 7.174, 19.022], [2.398, 0.188, 22.735], [7.648, 0.194, 22.739], [2.222, 9.095, 18.971], [1.283, 1.939, 23.018], [6.232, 5.425, 20.931], [1.284, 8.939, 23.02], [2.726, 8.94, 24.55], [2.725, 1.942, 24.544], [9.122, 3.689, 24.125], [1.284, 5.438, 23.019], [10.033, 3.652, 20.408], [8.988, 1.935, 20.652], [0.933, 3.518, 18.868], [6.535, 8.943, 23.027], [9.042, 8.876, 20.596], [10.288, 7.174, 20.379], [9.03, 5.496, 20.64], [5.118, 0.192, 22.544], [5.03, 7.215, 20.499], [2.138, 5.213, 18.962], [9.122, 0.191, 24.127], [7.979, 5.44, 24.554], [2.298, 1.915, 19.391], [10.42, 1.94, 24.497], [5.169, 5.44, 24.503], [2.397, 7.189, 22.736], [6.532, 1.942, 23.028], [6.226, 10.526, 18.959], [6.14, 3.868, 18.931], [3.871, 7.188, 24.128], [3.868, 3.689, 24.127], [10.078, 0.22, 20.391], [10.365, 7.188, 22.537], [5.168, 8.939, 24.5], [6.278, 8.985, 20.94], [2.725, 5.439, 24.549], [0.99, 0.277, 18.841], [3.52, 0.36, 18.829], [9.124, 7.189, 24.128], [7.978, 8.945, 24.554], [0.996, 1.912, 20.92], [4.85, 3.696, 20.41], [3.796, 5.644, 20.064], [5.117, 7.19, 22.544], [10.42, 5.437, 24.494], [5.117, 3.689, 22.545], [2.397, 3.691, 22.732], [10.42, 8.934, 24.496], [6.329, 7.272, 19.041], [1.047, 8.998, 20.817], [2.354, 5.291, 16.935], [3.701, 1.948, 20.82], [7.619, 8.972, 19.181], [1.044, 5.346, 20.804], [7.646, 7.193, 22.744], [7.452, 1.948, 18.917], [7.53, 5.417, 19.232], [3.786, 8.78, 20.21], [8.717, 0.23, 18.837], [6.2, 1.959, 20.724], [8.924, 7.152, 18.69], [10.524, 6.445, 16.764], [0.662, 4.728, 14.895], [8.667, 3.693, 18.849], [10.472, 5.849, 12.462], [9.294, 2.94, 13.816], [0.26, 9.302, 13.366], [8.699, 6.856, 16.594], [3.748, 0.192, 12.547], [5.18, 10.336, 16.625], [9.293, 4.775, 13.603], [3.482, 3.499, 18.79], [1.913, 7.171, 15.095], [7.214, 1.489, 13.381], [0.254, 2.192, 15.771], [6.355, 7.302, 13.505], [8.578, 5.582, 15.154], [4.622, 7.225, 15.534], [5.208, 4.041, 16.534], [7.319, 5.727, 17.216]]}, "run_times": ["melt and quench of 2 cells with the learned potential PET-MAD, 64 runs (163 atoms): 2,052 to 5,131 s each on 4 vCPUs (AMD EPYC, Intel Xeon).", "r²SCAN relaxation, 128 runs (163 atoms): 124 to 1,197 s each on 16 vCPUs (AMD EPYC, Intel Xeon).", "HSE06 single point, 4 runs (163 atoms): 412 to 1,347 s each on 16 vCPUs (AMD EPYC, Intel Xeon)."]}